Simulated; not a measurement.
{"formula": "Hf2Ti4Al3C3", "space_group": "C2/c", "property": "orbital make-up of the electronic states", "method": {"name": "r²SCAN, with Löwdin's projections of the states", "program": "our DFT code", "known_error": "In our tests on 61 crystals, our DFT code and VASP agreed within 0.05 eV on a centre and 1 point on a share nine times in ten, but another choice of orbitals often changes a share by 10 to 60% of itself, and typically moves a centre by 0.1 eV, or by 0.3 for an early metal's d and 0.7 for a metal's p."}, "notes": ["Our DFT code projects the states on free atoms' orbitals, made orthogonal by Löwdin's method, and our own script averages over energy, so counts and shares are approximate.", "A shell's centre is the mean energy of the middle 80% of its filled states, over all its element's atoms, and its marks are the means around their 10% and 90% points. Its count includes its share of the bonds, so a formally empty shell has one too.", "Energies are from the Fermi level, and states are counted down to −17 eV. A shell may have gaps between its marks, so its centre is a mean and needn't be a level. Weight in a distant band can pull a mark far out, and the centre too.", "Densities of states are of both spins, and are converged to about 5%, except beside narrow peaks and in dips. Those at the Fermi level are averaged over about 0.1 eV, so beside a steep edge they take in its tail.", "The rest of the states lies in shells that aren't named, such as most elements' outer s, or in no orbital, as between the atoms. Most metals' empty p shells aren't projected on, so their neighbours' counts and shares take in part of that weight.", "These states are calculated without spin–orbit coupling, which would split Hf 5d."], "values": {"filled_shells": {"Hf 5d": {"electrons_per_atom": 2.9, "centre_eV": null, "lower_mark_eV": null, "upper_mark_eV": -0.6}, "Ti 3d": {"electrons_per_atom": 2.8, "centre_eV": -2.34, "lower_mark_eV": -6.3, "upper_mark_eV": -0.5}, "Al 3p": {"electrons_per_atom": 2.5, "centre_eV": -2.92, "lower_mark_eV": null, "upper_mark_eV": -1.0}, "C 2p": {"electrons_per_atom": 3.3, "centre_eV": -3.54, "lower_mark_eV": -5.0, "upper_mark_eV": -2.3}}, "states_at_the_fermi_level_per_eV_per_atom": 0.35, "mean_states_per_eV_per_atom_in_ranges_from_the_fermi_level": {"−1.5 to 0 eV": 0.51, "−0.3 to 0 eV": 0.34, "0 to 0.3 eV": 0.42, "0 to 1.5 eV": 0.51}, "shares_at_the_fermi_level_percent": {"Ti 3d": 55, "Hf 5d": 25, "Al 3p": 8, "C 2p": 3, "the rest": 9}, "states_at_the_fermi_level_per_eV_per_atom_of_its_element": {"Hf 5d": 0.51, "Ti 3d": 0.57, "Al 3p": 0.11, "C 2p": 0.042}}, "structure": {"cell": {"a": 9.391, "b": 5.422, "c": 14.033, "beta": 102.88}, "sites": [["Hf", "8f", 0.0488, 0.082, 0.8999], ["Ti", "8f", 0.1097, 0.4136, 0.0793], ["Ti", "8f", 0.2252, 0.4181, 0.4207], ["Al", "4e", 0, 0.4538, 0.25], ["Al", "8f", 0.2314, 0.1476, 0.2501], ["C", "4c", 0.25, 0.25, 0], ["C", "8f", 0.0834, 0.2503, 0.5]], "relaxed_in": "r²SCAN", "starting_structure": "a calculated one from the Open Quantum Materials Database"}, "ground_state": {"method": "r²SCAN", "program": "our DFT code", "energy_above_hull_meV_per_atom": 0, "magnetic_order": "none"}, "notes_on_the_results": {"notes": ["Part of Hf 5d lies far down, among the s bands, which pull its lower mark down to −8.1 eV, and can pull its centre too, which comes out at −2.81 eV, so neither is given as a value.", "Part of Al 3p lies far down, among the s bands, which pull its lower mark down to −6.7 eV, so that isn't given as a value.", "Within 1.5 eV of the Fermi level the density of states, per eV and atom and averaged over about 0.1 eV, is highest (0.85) at −1.10 eV. It stays above half of that from −1.98 to −0.73 eV, which reaches beyond those 1.5 eV. Within 1.5 eV of the Fermi level it is lowest (0.31) at −0.55 eV."]}, "run_times": {"this_property": ["Our DFT code, r²SCAN single point with density of states (24 atoms, 192 k-points, 980-point k-mesh for the density of states): 3.6 min on 16 vCPUs (Intel Xeon)."]}}